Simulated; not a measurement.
{"formula": "Rb5Tl3O", "space_group": "Cmcm", "property": "orbital make-up of the electronic states", "method": {"name": "r²SCAN, with Löwdin's projections of the states", "program": "our DFT code", "known_error": "In our tests on 61 crystals, our DFT code and VASP agreed within 0.05 eV on a centre and 1 point on a share nine times in ten, but another choice of orbitals often changes a share by 10 to 60% of itself, and typically moves a centre by 0.1 eV, or by 0.3 for an early metal's d and 0.7 for a metal's p."}, "notes": ["Our DFT code projects the states on free atoms' orbitals, made orthogonal by Löwdin's method, and our own script averages over energy, so counts and shares are approximate.", "A shell's centre is the mean energy of the middle 80% of its filled states, over all its element's atoms, and its marks are the means around their 10% and 90% points. Its count includes its share of the bonds, so a formally empty shell has one too.", "What a shell has below the lowest energy that is counted, as in the 2s bands of N, O and F, is left out, so its count can be short.", "Energies are from the valence-band top, and states are counted down to −12 eV, or −17 for Rb 4p and Tl 6s. A shell may have gaps between its marks, so its centre is a mean and needn't be a level. Weight in a distant band can pull a mark far out, and the centre too.", "The shares of the highest filled and the lowest empty state are means over any states that are degenerate with them. Those within 0.3 eV can differ, since a flatter band nearby can outweigh that state.", "The rest of the states lies in shells that aren't named, such as most elements' outer s, or in no orbital, as between the atoms. At the lowest empty state it is so large that the named shells are a poor description. Most metals' empty p shells aren't projected on, so their neighbours' counts and shares take in part of that weight.", "These states are calculated without spin–orbit coupling, which would split Rb 4p and Tl 6p."], "caution": "The crystal's structure or ground state is in some doubt; see the notes after the results.", "structure": {"cell": {"a": 8.717, "b": 34.181, "c": 9.144}, "sites": [["Rb", "8f", 0, 0.0514, 0.0351], ["Rb", "8f", 0, 0.1797, 0.0371], ["Rb", "8g", 0.1994, 0.4932, 0.25], ["Rb", "8g", 0.223, 0.7658, 0.25], ["Rb", "8g", 0.2401, 0.3717, 0.25], ["Tl", "8f", 0, 0.3177, 0.564], ["Tl", "8f", 0, 0.4215, 0.5468], ["Tl", "8g", 0.204, 0.626, 0.25], ["O", "4c", 0, 0.8241, 0.25], ["O", "4c", 0, 0.9902, 0.25]], "relaxed_in": "r²SCAN", "starting_structure": "a measured one from the Crystallography Open Database"}, "values": {"filled_shells": {"Rb 4p": {"electrons_per_atom": 5.9, "centre_eV": -12.68, "lower_mark_eV": -13.0, "upper_mark_eV": -12.3}, "Tl 6s": {"electrons_per_atom": 1.5, "centre_eV": -5.73, "lower_mark_eV": -8.4, "upper_mark_eV": -3.6}, "Tl 6p": {"electrons_per_atom": 2.0, "centre_eV": -1.26, "lower_mark_eV": -6.3, "upper_mark_eV": -0.2}, "O 2p": {"electrons_per_atom": 5.3, "centre_eV": -1.61, "lower_mark_eV": -1.8, "upper_mark_eV": -1.3}}, "shares_within_0.3_eV_of_the_valence_band_top_percent": {"Tl 6p": 85, "Tl 6s": 5, "O 2p": 1, "the rest": 9}, "shares_within_0.3_eV_of_the_conduction_band_bottom_percent": {"Tl 6p": 51, "Tl 6s": 11, "O 2p": 2, "the rest": 36}, "shares_of_the_highest_filled_state_percent": {"Tl 6p": 89, "Tl 6s": 6, "the rest": 6}, "shares_of_the_lowest_empty_state_percent": {"Tl 6p": 44, "Tl 6s": 13, "O 2p": 2, "the rest": 41}}, "ground_state": {"method": "r²SCAN", "program": "our DFT code", "energy_above_hull_meV_per_atom": 0, "magnetic_order": "none"}, "notes_on_the_results": {"notes": ["The highest energy at which Rb 4p holds most of the states is −11.85 eV, with no empty range between that and the next filled states.", "The remaining notes are on the crystal's structure and ground state.", "The ground state's band edges weren't searched for again with spin–orbit coupling, so its gap with that may be too wide.", "In r²SCAN, a gap as narrow as this crystal's is often half the real one, or less."]}, "run_times": {"this_property": ["Our DFT code, r²SCAN single point with density of states (36 atoms, 4×4×4 k-mesh, 294-point k-mesh for the density of states): 6.1 min on 16 vCPUs (AMD EPYC)."]}}